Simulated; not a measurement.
{"material": "amorphous SiO₂/largely crystalline HfO₂ with an oxide layer of 75% Lu and 25% Gd", "family": "dipole layers between amorphous silica and largely crystalline hafnia", "design": {"dopant": "Lu", "codopant": "Gd", "share": 25}, "added_cations_1e14_per_cm2": {"Gd": 1.81, "Lu": 5.44}, "method": "Learned potentials made this structure. NEP89 quenched the two films, and PET-MAD relaxed them, and then, with every mass set to 25 u, melted the middle of the stack at 5000 K, held it at 3200 K for 4.5 ps, cooled it to 1400 K in 9 ps and then to 100 K, and relaxed it. r²SCAN in VASP at 420 eV (PAW, Γ point, dipole correction) then relaxed it for up to 12 steps, towards 0.12 eV/Å. Atoms tagged 0 stayed where the potentials put them, and those tagged 2 moved as one body. A threshold shift is the vacuum step of a blank, which is the same stack with a layer of HfO₂, less this stack's. The learned potential is poor for open 4f shells, so it melted Y in place of Gd, and only the DFT relaxation tells the two apart. There Gd is trivalent, with its 4f electrons held in the core, so their levels are left out of the gap. Our DFT code has no PAW file of Eu, Gd or Yb with 4f in the core, so VASP calculated these cells. The undoped ones are our DFT code's.", "check_against_measurements": "This method missed its check: for six elements, differences between mean shifts were 0.32 V off, where 0.25 was allowed and predicting no change gives 0.44. That supports a large change's direction, and not its size. The other quantities are unchecked. Measured with Gd alone, in other stacks: about −0.35 V from a cap of unknown dose, though +0.11 V without the gate's silicon overlayer (Caraveo-Frescas et al., Applied Physics Letters, 2012). No measured shift was compared for Lu.", "limits": "There is no silicon channel, gate metal or fixed charge, and the layer was put at the interface by hand. The potentials have no explicit long-range electrostatics. PET-MAD's energies favour large dipoles more than r²SCAN's do, so it probably exaggerates differences between layers. The slab's free faces can set its gap. The melt's height is fixed by an assumed volume for each oxide, which the added thickness mostly repeats.", "note": "This is one small glass. Its step scatters from glass to glass by 0.6 to 1.2 V, depending on the layer, so only the mean of many is a prediction. A state's shares are of its weight inside VASP's PAW spheres, and another division would give other shares.", "zero_of_the_shifts": "The blank only adds HfO₂ to HfO₂, which should shift nothing, yet its vacuum step lies 0.26 ± 0.05 V from that of the stack with no layer, for an unknown cause. So the zero of these shifts is unsure by about that much, and those from the blank were mostly more negative than the measured ones.", "threshold_shift_of_all_cells_V": {"mean": -0.373, "standard_error": 0.072, "cells": 128, "mean_from_the_stack_with_no_layer": -0.108}, "r2SCAN": {"vacuum_step_hafnia_less_silica_eV": 0.68, "slab_gap_eV": 1.261, "highest_filled_state_shares": {"Si": 0.0, "O": 0.95, "Hf": 0.05, "Lu": 0.0, "Gd": 0.0}, "lowest_empty_state_shares": {"Si": 0.52, "O": 0.48, "Hf": 0.0, "Lu": 0.0, "Gd": 0.0}, "threshold_shift_V": -2.762, "largest_force_left_eV_per_angstrom": 0.304, "dopants": {"Gd": {"effective_coordination_number": 4.96, "oxygen_bond_angstrom": 2.25, "share_of_its_oxygens_on_Si": 0.5, "share_of_its_oxygens_on_Hf": 0.5}, "Lu": {"effective_coordination_number": 4.96, "oxygen_bond_angstrom": 2.165, "share_of_its_oxygens_on_Si": 0.38, "share_of_its_oxygens_on_Hf": 0.58}}, "Si_O_Si_bridges": 42, "oxygens_on_one_Si": 11, "O_O_bonds": 0}, "structure_from_the_learned_potentials": {"cell_angstrom": [10.5, 10.5, 29.0], "elements": "Si Si Si O O Si O Si O O O O O Si O Si O Si O O O Si O O Si O O O O O Si Si Si O Si Si O Si O O O O Si O Si O O O O O Si Si O O O Si Si O O O Si O O Si O O O O O O O O Hf O O O Hf O O O O O O O O O O O Hf Hf O O O O Hf O Hf Hf Hf Hf Hf O O O O Hf O Hf O Hf Hf O O O O Hf O O Hf O Hf Hf Hf O O Hf Hf O Hf Hf O O O O Hf O O O O O O O O O O O O O Lu O O O Lu O O Lu O O O Lu Lu Gd Lu Gd", "tags": "10000010011110101010001000001111110011000001101000111111111011110110100012221221221222211111122111212121121212221121112221122111221221211122122111111111111111111111", "positions_angstrom": [[10.028, 4.622, 14.594], [4.351, 6.326, 8.756], [2.448, 8.462, 7.907], [2.838, 4.144, 6.067], [7.627, 9.33, 5.209], [5.653, 1.527, 7.656], [5.271, 0.597, 8.87], [7.677, 0.293, 5.904], [6.146, 0.677, 6.337], [0.998, 5.85, 10.032], [5.732, 0.046, 13.181], [3.612, 6.352, 10.244], [2.632, 6.619, 14.712], [7.079, 5.138, 6.01], [7.928, 0.212, 11.963], [1.261, 4.443, 6.317], [3.963, 3.324, 12.12], [0.442, 7.311, 6.258], [4.539, 9.66, 10.83], [1.574, 8.473, 6.524], [0.241, 3.421, 5.516], [9.214, 2.897, 5.832], [7.79, 5.49, 12.339], [8.537, 1.519, 5.173], [8.112, 7.9, 5.839], [5.745, 7.101, 8.598], [7.882, 7.853, 7.46], [10.353, 6.924, 7.709], [9.481, 4.142, 10.631], [1.868, 10.166, 11.102], [0.929, 9.0, 10.554], [9.228, 0.492, 11.078], [8.041, 4.999, 10.815], [1.44, 7.735, 11.475], [7.291, 6.694, 8.449], [4.309, 4.074, 6.746], [7.125, 2.255, 13.606], [7.244, 0.638, 13.4], [3.362, 9.729, 8.255], [4.557, 2.524, 7.058], [8.149, 4.062, 5.448], [8.451, 0.153, 7.322], [8.473, 1.536, 8.19], [9.926, 9.516, 10.808], [3.969, 0.091, 9.63], [7.405, 5.312, 7.601], [1.299, 8.512, 9.076], [3.285, 7.091, 7.821], [7.002, 2.208, 8.26], [9.685, 7.836, 5.405], [4.899, 9.358, 12.424], [10.393, 3.242, 11.704], [8.214, 6.324, 9.76], [5.212, 6.267, 18.362], [2.446, 1.401, 12.801], [2.146, 10.329, 12.736], [2.821, 2.371, 11.52], [9.0, 1.148, 9.636], [5.639, 7.975, 12.634], [4.376, 4.826, 8.18], [2.208, 6.281, 11.078], [6.763, 4.106, 10.504], [1.446, 3.223, 11.184], [0.359, 5.71, 8.642], [0.984, 4.418, 7.937], [3.294, 1.493, 10.196], [3.402, 9.376, 13.117], [9.368, 2.627, 7.43], [7.754, 7.872, 15.445], [7.318, 6.586, 5.275], [1.026, 5.926, 5.679], [5.529, 4.662, 5.82], [2.137, 6.914, 16.607], [3.875, 6.463, 22.004], [6.362, 1.217, 23.764], [3.875, 9.963, 22.006], [6.397, 3.125, 19.597], [6.404, 6.464, 21.807], [1.157, 6.459, 21.828], [5.077, 4.522, 20.234], [6.361, 4.715, 23.761], [3.562, 1.21, 23.824], [5.591, 1.341, 20.199], [8.802, 8.211, 23.827], [1.116, 4.71, 23.784], [6.362, 8.22, 23.757], [9.131, 2.956, 22.012], [9.422, 9.206, 17.338], [6.22, 9.992, 19.679], [1.336, 2.546, 16.478], [7.895, 8.55, 20.026], [2.254, 4.672, 19.749], [0.616, 8.087, 15.741], [6.404, 9.97, 21.803], [2.414, 6.461, 23.407], [7.784, 0.275, 18.668], [1.038, 6.406, 19.702], [9.017, 4.618, 18.38], [10.249, 1.208, 22.307], [9.41, 9.786, 19.404], [7.655, 9.962, 23.392], [0.024, 8.158, 20.078], [1.158, 9.962, 21.826], [0.081, 3.329, 17.98], [0.282, 6.208, 17.723], [2.413, 2.959, 23.407], [3.082, 5.146, 16.772], [10.246, 4.708, 22.31], [8.21, 6.441, 17.932], [7.654, 6.461, 23.394], [2.413, 9.961, 23.408], [9.131, 9.959, 22.01], [7.779, 3.111, 17.987], [3.484, 8.339, 16.515], [6.406, 2.96, 21.804], [1.066, 2.898, 19.656], [9.972, 1.757, 15.857], [10.271, 4.713, 20.11], [7.654, 2.958, 23.393], [3.562, 8.211, 23.823], [4.993, 4.713, 22.288], [3.885, 4.692, 18.543], [6.821, 6.801, 19.552], [1.159, 2.955, 21.825], [3.877, 2.962, 22.008], [9.343, 7.258, 16.44], [4.332, 8.218, 18.242], [5.219, 8.179, 20.226], [4.992, 8.214, 22.286], [4.994, 1.213, 22.287], [4.459, 10.197, 18.524], [1.118, 8.212, 23.784], [8.8, 4.708, 23.825], [2.457, 2.431, 18.33], [10.247, 8.211, 22.309], [7.615, 4.877, 19.84], [10.368, 1.109, 20.051], [1.806, 0.588, 16.429], [1.118, 1.212, 23.784], [8.804, 1.207, 23.826], [5.047, 3.134, 18.072], [9.132, 6.46, 22.015], [3.561, 4.712, 23.822], [6.345, 8.516, 17.99], [10.03, 3.889, 13.13], [5.423, 5.016, 13.993], [0.97, 4.197, 15.194], [6.162, 1.048, 16.357], [7.902, 2.356, 15.88], [10.066, 1.646, 11.843], [3.193, 2.69, 15.608], [9.94, 6.264, 14.443], [0.146, 10.272, 15.577], [0.906, 9.727, 13.567], [2.618, 7.143, 18.736], [1.118, 7.425, 13.681], [8.776, 4.381, 15.618], [8.125, 0.12, 14.669], [2.141, 5.596, 12.48], [4.153, 1.369, 17.087], [6.021, 3.7, 12.46], [3.262, 4.537, 14.42], [7.284, 9.776, 16.6], [6.776, 6.681, 13.838]]}, "structure_after_r2SCAN": {"cell_angstrom": [10.5, 10.5, 29.0], "elements": "Si Si Si O O Si O Si O O O O O Si O Si O Si O O O Si O O Si O O O O O Si Si Si O Si Si O Si O O O O Si O Si O O O O O Si Si O O O Si Si O O O Si O O Si O O O O O O O O Hf O O O Hf O O O O O O O O O O O Hf Hf O O O O Hf O Hf Hf Hf Hf Hf O O O O Hf O Hf O Hf Hf O O O O Hf O O Hf O Hf Hf Hf O O Hf Hf O Hf Hf O O O O Hf O O O O O O O O O O O O O Lu O O O Lu O O Lu O O O Lu Lu Gd Lu Gd", "tags": "10000010011110101010001000001111110011000001101000111111111011110110100012221221221222211111122111212121121212221121112221122111221221211122122111111111111111111111", "positions_angstrom": [[10.235, 4.657, 14.468], [4.351, 6.326, 8.756], [2.448, 8.462, 7.907], [2.838, 4.144, 6.067], [7.627, 9.33, 5.209], [5.653, 1.527, 7.656], [5.315, 0.531, 8.82], [7.677, 0.293, 5.904], [6.146, 0.677, 6.337], [1.167, 5.97, 9.925], [5.865, 0.133, 13.121], [3.713, 6.39, 10.265], [2.845, 6.682, 14.588], [7.079, 5.138, 6.01], [8.057, 0.319, 11.917], [1.261, 4.443, 6.317], [4.16, 3.356, 12.018], [0.442, 7.311, 6.258], [4.665, 9.676, 10.812], [1.574, 8.473, 6.524], [0.241, 3.421, 5.516], [9.214, 2.897, 5.832], [7.995, 5.604, 12.271], [8.537, 1.519, 5.173], [8.112, 7.9, 5.839], [5.745, 7.101, 8.598], [7.882, 7.853, 7.46], [10.353, 6.924, 7.709], [9.724, 4.333, 10.429], [2.076, 10.185, 11.005], [1.04, 9.055, 10.539], [9.357, 0.582, 11.049], [8.21, 5.069, 10.776], [1.555, 7.792, 11.451], [7.291, 6.694, 8.449], [4.309, 4.074, 6.746], [7.294, 2.305, 13.585], [7.388, 0.69, 13.37], [3.362, 9.729, 8.255], [4.557, 2.524, 7.058], [8.149, 4.062, 5.448], [8.451, 0.153, 7.322], [8.473, 1.536, 8.19], [10.071, 9.618, 10.831], [4.014, 0.069, 9.622], [7.405, 5.312, 7.601], [1.289, 8.55, 9.05], [3.285, 7.091, 7.821], [7.002, 2.208, 8.26], [9.685, 7.836, 5.405], [5.043, 9.412, 12.405], [10.601, 3.366, 11.551], [8.28, 6.374, 9.709], [5.538, 6.364, 18.17], [2.558, 1.481, 12.698], [2.299, 10.398, 12.662], [2.99, 2.438, 11.427], [9.064, 1.171, 9.597], [5.817, 8.047, 12.614], [4.376, 4.826, 8.18], [2.286, 6.322, 11.055], [7.021, 4.051, 10.506], [1.644, 3.314, 11.036], [0.291, 5.67, 8.689], [0.984, 4.418, 7.937], [3.427, 1.537, 10.12], [3.545, 9.459, 13.096], [9.368, 2.627, 7.43], [8.04, 7.939, 15.38], [7.318, 6.586, 5.275], [1.026, 5.926, 5.679], [5.529, 4.662, 5.82], [2.426, 7.003, 16.48], [4.2, 6.539, 21.822], [6.687, 1.293, 23.581], [4.2, 10.038, 21.823], [6.669, 3.206, 19.445], [6.729, 6.539, 21.624], [1.482, 6.535, 21.645], [5.383, 4.636, 20.061], [6.686, 4.79, 23.578], [3.887, 1.285, 23.641], [5.87, 1.422, 20.016], [9.126, 8.287, 23.644], [1.441, 4.786, 23.601], [6.687, 8.296, 23.574], [9.456, 3.032, 21.829], [9.681, 9.254, 17.226], [6.508, 10.068, 19.529], [1.559, 2.514, 16.356], [8.191, 8.597, 19.875], [2.543, 4.716, 19.521], [0.895, 8.175, 15.638], [6.728, 10.046, 21.62], [2.738, 6.536, 23.224], [8.091, 0.337, 18.557], [1.348, 6.462, 19.547], [9.306, 4.679, 18.278], [10.574, 1.284, 22.124], [9.7, 9.849, 19.31], [7.979, 10.037, 23.209], [0.333, 8.22, 19.898], [1.483, 10.037, 21.643], [0.344, 3.376, 17.838], [0.578, 6.276, 17.583], [2.738, 3.035, 23.224], [3.325, 5.211, 16.628], [10.571, 4.784, 22.127], [8.507, 6.49, 17.818], [7.979, 6.537, 23.211], [2.738, 10.036, 23.225], [9.456, 10.035, 21.827], [8.049, 3.185, 17.868], [3.831, 8.351, 16.358], [6.731, 3.035, 21.621], [1.358, 2.947, 19.496], [10.155, 1.793, 15.726], [10.58, 4.797, 19.955], [7.979, 3.033, 23.21], [3.886, 8.286, 23.64], [5.318, 4.789, 22.105], [4.205, 4.844, 18.387], [7.122, 6.868, 19.419], [1.484, 3.03, 21.642], [4.202, 3.038, 21.825], [9.631, 7.337, 16.368], [4.636, 8.291, 18.1], [5.522, 8.247, 20.058], [5.317, 8.29, 22.103], [5.319, 1.288, 22.104], [4.755, 10.261, 18.366], [1.442, 8.288, 23.601], [9.125, 4.783, 23.642], [2.665, 2.326, 18.187], [10.572, 8.286, 22.126], [7.91, 4.936, 19.706], [10.652, 1.189, 19.909], [1.968, 0.577, 16.208], [1.443, 1.288, 23.601], [9.129, 1.283, 23.643], [5.292, 3.239, 17.931], [9.456, 6.536, 21.832], [3.885, 4.788, 23.639], [6.64, 8.599, 17.862], [10.189, 4.024, 12.949], [5.636, 5.004, 13.928], [1.155, 4.137, 15.041], [6.442, 1.106, 16.283], [8.139, 2.426, 15.827], [10.219, 1.787, 11.698], [3.426, 2.698, 15.538], [10.204, 6.305, 14.399], [0.282, 10.308, 15.452], [1.02, 9.808, 13.43], [2.941, 7.191, 18.593], [1.307, 7.491, 13.63], [8.954, 4.394, 15.433], [8.322, 0.122, 14.562], [2.176, 5.61, 12.437], [4.45, 1.469, 17.009], [6.194, 3.705, 12.43], [3.446, 4.559, 14.348], [7.577, 9.838, 16.523], [6.95, 6.726, 13.85]]}, "run_times": ["melt and quench of 2 cells with the learned potential PET-MAD, 64 runs (164 atoms): 4,223 to 5,994 s each on 4 vCPUs (AMD EPYC).", "r²SCAN relaxation in VASP, 128 runs (164 atoms): 2,207 to 19,687 s each on 16 vCPUs (AMD EPYC, Intel Xeon).", "HSE06 single point in VASP, 4 runs (164 atoms): 1,446 to 2,193 s each on 16 vCPUs (AMD EPYC)."]}